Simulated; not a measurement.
{"formula": "CrCoRu2", "space_group": "P4/mmm", "property": "relaxed structure and formation energy", "method": {"name": "r²SCAN", "program": "dft", "known_error": "On magnetic metals in our tests, it missed measured formation enthalpies by 0.08 eV per atom and volumes by 2% on average. Its competing phases and elements may have used any of our builds. Put on one zero, their energies agreed within 0.13 meV per atom in nine of ten, but about one magnetic run in fifty ended in another state."}, "notes": ["A learned potential took the relaxation's first steps, and DFT finished it. No distortion of lower symmetry was looked for, except any that an order of spins or orbitals brings, so the crystal may be unstable against one.", "The hull is built from a list of measured and predicted phases of these elements, in the same method. Most of those were relaxed by a learned potential and then loosely by DFT, which in a few left the potential's cell as it was.", "In our tests the cohesive energies of 22 transition metals missed by 0.4 eV per atom on average, and a compound carries its elements' errors in proportion.", "The states at the Fermi level are averaged over about 0.1 eV.", "Our list of phases has no other structure of this formula, so none was compared.", "r²SCAN puts the magnetic metals Cr, Fe and Co too low in energy beside many of their compounds, so one that has been made can seem unstable, most of all where that element is among its competing phases. In our tests, the formation energies of CoSb, Co₂P, Zr₂Co, HfCo₂, FeGe, FeSi and Cr₃Si lay about 0.1 to 0.2 eV per atom above measured ones, but those of Pt's alloys with Cr or Fe (CrPt₃, FePt, FePt₃ and Fe₃Pt) lay about as far below.", "The calculation leaves out spin–orbit coupling, which is strong on Ru, and can change or remove the moments, and with them the order and any gap.", "r²SCAN can give a metal moments that are too large, or that the real one lacks, and can choose the wrong order."], "values": {"formation_energy_eV_per_atom": 0.128, "energy_above_hull_meV_per_atom": 128, "cohesive_energy_eV_per_atom": 5.07, "band_gap_eV": 0.0, "states_at_fermi_level_per_eV_per_atom": 0.9, "unenhanced_sommerfeld_coefficient_mJ_per_K2_per_mol_of_atoms": 2.13, "density_g_per_cm3": 10.16, "volume_Å3_per_atom": 12.79, "magnetic_order": "ferrimagnetic", "kind_of_order_is_decided_in_this_method": true, "net_moment_μB_per_formula_unit": 0.41, "dimensions_of_bonding": 3, "is_polar": false, "nearest_neighbours_Å": {"Co–Ru": 2.6, "Cr–Ru": 2.6}, "neighbours": {"Cr": "8 Ru at 2.60 Å and 4 Co at 2.67 Å [cuboctahedron]", "Co": "8 Ru at 2.60 Å and 4 Cr at 2.67 Å [cuboctahedron]", "Ru": "4 Cr at 2.60 Å, 4 Co at 2.60 Å and 4 Ru at 2.67 Å [cuboctahedron]"}, "shortest_distances_of_other_pairs_Å": {"Cr–Cr": 3.59, "Co–Co": 3.59}, "lowest_mixture_of_other_formulas": [{"formula": "Ru", "share_of_atoms": 0.5}, {"formula": "Co", "share_of_atoms": 0.25}, {"formula": "Cr", "share_of_atoms": 0.25}], "energy_above_that_mixture_meV_per_atom": 128}, "structure": {"cell": {"a": 3.775, "c": 3.59}, "sites": [["Cr", "1a", 0, 0, 0], ["Co", "1c", 0.5, 0.5, 0], ["Ru", "2e", 0, 0.5, 0.5]], "relaxed_in": "r²SCAN", "before_relaxation": {"source": "a calculated one from the Alexandria database", "space_group": "P4/mmm", "cell": {"a": 3.74, "c": 3.598}, "sites": [["Cr", "1a", 0, 0, 0], ["Co", "1c", 0.5, 0.5, 0], ["Ru", "2e", 0, 0.5, 0.5]]}}, "notes_on_the_results": {"notes": ["The formation energy is relative to antiferromagnetic bcc Cr, ferromagnetic fcc Co (lower in r²SCAN than its usual form) and hcp Ru."]}, "run_times": {"relaxation_and_ground_state": ["The learned potential PET-OMat, first guess at the structure, which DFT may not use (4 atoms): 8 s on 4 vCPUs (AMD EPYC).", "r²SCAN single point, 2 runs (spin-polarised): 70 s (4 atoms, 180 k-points) and 7.1 min (16 atoms, 216 k-points, light settings) on 4 vCPUs (Intel Xeon).", "r²SCAN relaxation (4 atoms, 686 k-points, spin-polarised, 6 steps): 23 s on 4 vCPUs (Intel Xeon).", "r²SCAN relaxation, 3 runs (spin-polarised): from 13 s (4 atoms, 4,056 k-points, 5 steps) to 26 s (8 atoms, 10×10×10 k-mesh, 8 steps) on 16 vCPUs, summing to 58 s.", "r²SCAN single point, 11 runs (light settings): from 4 s (4 atoms, 864 k-points) to 62 s (8 atoms, 432 k-points, spin-polarised) on 4 vCPUs, summing to 4.2 min.", "r²SCAN single point (8 atoms, 10×10×10 k-mesh, spin-polarised): 25 s on 16 vCPUs (AMD EPYC).", "r²SCAN single point with band energies (4 atoms, 4,056 k-points, bands at 356 k-points, spin-polarised): 14 s on 16 vCPUs (Intel Xeon).", "Together these used 78 vCPU-minutes."]}}